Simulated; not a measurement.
{"formula": "Rb2ZnAsH", "space_group": "P2_1/m", "property": "electric field gradients and quadrupole couplings", "method": {"name": "r²SCAN+rVV10", "program": "dft", "known_error": "In our tests on 74 crystals, 83 quadrupole couplings of various elements lay typically 10% from the measured ones, and within 25% four times in five, though small ones can be far off."}, "notes": ["The gradients are for atoms at rest. Vzz is the tensor's principal value of largest size. A coupling is the size of eQVzz/h, for the isotope's tabulated quadrupole moment Q (Stone, IAEA, INDC(NDS)-0833, 2021). A site's number counts its element's sites in the structure's order.", "Our tests had no ²H.", "The remaining notes are on the crystal's structure and ground state.", "The gap in r²SCAN+rVV10 is typically 20 to 30% too narrow, by our tests."], "structure": {"cell": {"a": 7.134, "b": 4.183, "c": 9.868, "beta": 109.6}, "sites": [["Rb", "2e", 0.1886, 0.25, 0.4048], ["Rb", "2e", 0.2192, 0.25, 0.9533], ["Zn", "2e", 0.5386, 0.25, 0.7551], ["As", "2e", 0.6399, 0.25, 0.2854], ["H", "2e", 0.7905, 0.25, 0.8228]], "relaxed_in": "r²SCAN+rVV10", "starting_structure": "a calculated one from the Alexandria database"}, "values": {"sites": {"Rb1": {"Vzz_1e21_V_per_m2": 3.17, "asymmetry": 0.43, "isotope": "87Rb", "quadrupole_coupling_size_MHz": 10.2, "highest_NQR_line_MHz": 5.27}, "Rb2": {"Vzz_1e21_V_per_m2": -3.41, "asymmetry": 0.56, "isotope": "87Rb", "quadrupole_coupling_size_MHz": 11.0, "highest_NQR_line_MHz": 5.79}, "Zn": {"Vzz_1e21_V_per_m2": 15.1, "asymmetry": 0.2, "isotope": "67Zn", "quadrupole_coupling_size_MHz": 44.5, "highest_NQR_line_MHz": 13.2}, "As": {"Vzz_1e21_V_per_m2": 6.28, "asymmetry": 0.35, "Vzz_axis": "along b", "isotope": "75As", "quadrupole_coupling_size_MHz": 47.2, "highest_NQR_line_MHz": 24.1}, "H": {"Vzz_1e21_V_per_m2": 0.58, "asymmetry": 0.11, "isotope": "2H", "quadrupole_coupling_size_MHz": 0.04, "highest_NQR_line_MHz": 0.031}}}, "ground_state": {"method": "r²SCAN+rVV10", "program": "dft", "energy_above_hull_meV_per_atom": 27, "magnetic_order": "none"}, "notes_on_the_results": {"notes": ["By Löwdin's projections, As's p orbital along the axis of Vzz holds 1.47 electrons, and the two across it 1.64 each on average. These counts move charge from anions to cations, so they compare only between sites with like neighbours, and to about 0.03 electron. In our tests an imbalance of under 0.2 electron followed the gradient poorly."]}, "run_times": {"this_property": ["r²SCAN+rVV10 single point with electric field gradients (10 atoms, 144 k-points): 14 s on 16 vCPUs (Intel Xeon).", "r²SCAN+rVV10 single point (10 atoms, 144 k-points): 7 s on 16 vCPUs (AMD EPYC).", "Together these used 5.6 vCPU-minutes."]}}